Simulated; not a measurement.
{"material": "amorphous Nb₂O₅ on monolayer MoS₂", "family": "amorphous insulators on monolayer channels", "design": {"channel": "MoS2", "host": "Nb", "guest": null, "share": 0.3, "nitrogen": 0}, "what": "one periodic stack of amorphous Nb₂O₅ and monolayer MoS₂, with two interfaces", "formula": "Mo12Nb32H8O84S24", "method": "A stack is periodic, with one perfect trigonal prismatic sheet of 12 formula units between the two faces of a film of the insulator. The film was melted and quenched alone by the learned potential PET-MAD, with every mass set to 25 u, and four hydrogens on each face, which extra anions balance (two H₂O in an oxide). Restraints kept it within 21 Å, the anions apart, and each hydrogen on an anion near its face. That potential, with D3's dispersion, laid the sheet on the film and set the stack's height. Then r²SCAN+rVV10 relaxed its atoms for up to about eight steps at Γ, and r²SCAN at one other k-point lined up the sheet and the film's middle by the potentials at their atoms. The insulator's edges are medians over 6 cells of the glass alone, which PET-MAD quenched and r²SCAN relaxed. They are from PBE0 with 1/ε∞ of exact exchange, in one snapshot of PET-MAD's zero-point and 300 K vibrations. The sheet is cut from the 2H crystal, as r²SCAN+rVV10 relaxes that. Its edges are the free sheet's in HSE06, each moved as spin–orbit coupling moves r²SCAN's. The code is our DFT code, but for the crystal, the spin–orbit shifts and the glass's ε∞, which are VASP's.", "check_against_measurements": {"summary": "This method failed its check, against 20 barriers for holes by photoemission on MoS₂ and WS₂ of one or more layers. A change of insulator was 1.31 eV off (root mean square), where 0.5 was allowed and predicting no change gives 1.28. The values were 1.0 eV off, and the worst, one each of TiO₂ and ZnO, 2.5 eV. Three changes of channel on silica were 0.95 eV off, against 0.57. Six conduction edges by internal photoemission were from 0.4 eV too low to 1.4 eV too high. These figures are from before hydrogen was tethered to the anions in the melt. The channel's gap, which the barrier for electrons subtracts, is unchecked, as are the density, the permittivity and the bonds.", "properties": {}}, "caveats": ["The barriers rest on the dipoles of the film's faces, which the potential and the assumed amount of hydrogen set, and the standard errors leave that out. The potential feels no long-range field, and nothing keeps a film unpolarised. So a stack's barriers are for the film's middle, between faces whose own can differ by 2 eV. An insulator that is grown on a sheet may meet it quite differently, and its screening of the sheet's gap isn't included.", "A stack has a gap if r²SCAN gives it over 0.3 eV at its one k-point. The others are averaged in, and the mean is unsound if they are the majority.", "By our own rule, a cell is partly crystallised if its cations' strongest Bragg peak is over half a perfect crystal's. Glassy ones have 0.15 to 0.4 of it, and some lie between.", "The hybrid's gaps of these glasses can miss those of real films by about 2 eV either way. Silica's is 9.9 eV against a measured 8.9 (Afanas'ev and Stesmans, 2000).", "The quick quench leaves defects in some films, such as molecules of water, or silicon with under four anions."], "this_stack": {"electron_barrier_ev": 0.302, "hole_barrier_ev": 2.878, "r2scan_gap_at_one_k_point_ev": 1.499}, "mean_of_all_stacks": {"electron_barrier_ev": 0.379, "hole_barrier_ev": 2.801, "percent_with_a_gap": 100.0}, "partly_crystallised": false, "strongest_bragg_peak_of_the_cations": 0.272, "closest_pair_across_without_hydrogen": {"atoms": "S–O", "angstrom": 3.06}, "hydrogens_on_no_anion": 0, "oxygens_with_two_or_more_hydrogens": 2, "quench_ps": 15.0, "structure_from_learned_potential": {"lattice_angstrom": [[11.0, 0.0, 0.0], [-5.5, 9.526, 0.0], [0.0, 0.0, 27.109]], "sites_fractional": [["Mo", 0.1676, 0.6552, 0.0659], ["S", 0.8345, 0.3214, 0.0085], ["S", 0.8339, 0.3226, 0.1233], ["Mo", 0.3352, 0.9891, 0.0663], ["S", 0.0012, 0.655, 0.0083], ["S", 0.0005, 0.6548, 0.1231], ["Mo", 0.1685, 0.1556, 0.0665], ["S", 0.8346, 0.8222, 0.0087], ["S", 0.8335, 0.8193, 0.1223], ["Mo", 0.3351, 0.4888, 0.0657], ["S", 0.0009, 0.1542, 0.01], ["S", 0.0015, 0.1561, 0.1237], ["Mo", 0.5017, 0.8218, 0.066], ["S", 0.1677, 0.4882, 0.0086], ["S", 0.1687, 0.4895, 0.1232], ["Mo", 0.5015, 0.3222, 0.0657], ["S", 0.1692, 0.9897, 0.009], ["S", 0.1678, 0.9883, 0.1236], ["Mo", 0.6666, 0.6536, 0.0654], ["S", 0.3342, 0.3217, 0.0086], ["S", 0.3359, 0.3235, 0.1233], ["Mo", 0.834, 0.9884, 0.0664], ["S", 0.501, 0.655, 0.0082], ["S", 0.5014, 0.655, 0.1231], ["Mo", 0.6679, 0.1556, 0.0659], ["S", 0.3349, 0.8226, 0.0087], ["S", 0.3348, 0.822, 0.1236], ["Mo", 0.8341, 0.4883, 0.0656], ["S", 0.5013, 0.1553, 0.0086], ["S", 0.5019, 0.1565, 0.1233], ["Mo", 0.0018, 0.8214, 0.0657], ["S", 0.6675, 0.4878, 0.0081], ["S", 0.6679, 0.4887, 0.1229], ["Mo", 0.0009, 0.322, 0.0662], ["S", 0.6685, 0.9892, 0.0088], ["S", 0.6675, 0.9896, 0.1235], ["O", 0.7032, 0.962, 0.6615], ["Nb", 0.0323, 0.3829, 0.4188], ["O", 0.7846, 0.7533, 0.673], ["O", 0.4346, 0.0072, 0.4813], ["O", 0.5501, 0.836, 0.5749], ["Nb", 0.0863, 0.6515, 0.784], ["O", 0.372, 0.1659, 0.7785], ["Nb", 0.6774, 0.5628, 0.6547], ["O", 0.9083, 0.1952, 0.4009], ["O", 0.14, 0.478, 0.479], ["Nb", 0.2741, 0.8831, 0.2953], ["O", 0.1025, 0.4857, 0.3626], ["O", 0.0947, 0.8186, 0.7742], ["Nb", 0.0628, 0.117, 0.5647], ["O", 0.8909, 0.4252, 0.4341], ["Nb", 0.4061, 0.0838, 0.4213], ["O", 0.1199, 0.7388, 0.3333], ["Nb", 0.868, 0.953, 0.6809], ["O", 0.3224, 0.965, 0.721], ["Nb", 0.8385, 0.1611, 0.3318], ["Nb", 0.8326, 0.2885, 0.5599], ["O", 0.0934, 0.0433, 0.796], ["Nb", 0.5616, 0.9391, 0.2775], ["Nb", 0.3528, 0.6285, 0.7987], ["O", 0.3918, 0.9704, 0.5922], ["Nb", 0.1521, 0.6081, 0.5394], ["O", 0.7852, 0.9078, 0.7495], ["O", 0.3123, 0.1808, 0.3871], ["O", 0.03, 0.2083, 0.9064], ["O", 0.9914, 0.1452, 0.708], ["O", 0.1814, 0.7979, 0.2364], ["Nb", 0.7783, 0.3218, 0.6876], ["O", 0.9435, 0.2186, 0.5432], ["O", 0.052, 0.6901, 0.8664], ["O", 0.2613, 0.1657, 0.6898], ["O", 0.2877, 0.3357, 0.3283], ["O", 0.4321, 0.2065, 0.5409], ["O", 0.5539, 0.4001, 0.8267], ["O", 0.6602, 0.6618, 0.5971], ["Nb", 0.3187, 0.0004, 0.5369], ["O", 0.7039, 0.297, 0.5132], ["Nb", 0.4912, 0.6437, 0.5782], ["O", 0.3843, 0.6392, 0.7328], ["O", 0.0431, 0.0298, 0.3901], ["O", 0.1933, 0.2691, 0.6088], ["O", 0.6673, 0.4416, 0.5883], ["Nb", 0.5001, 0.1108, 0.745], ["O", 0.1316, 0.6482, 0.7143], ["O", 0.4073, 0.8178, 0.6639], ["O", 0.5868, 0.8412, 0.2317], ["O", 0.0049, 0.2131, 0.812], ["O", 0.7668, 0.118, 0.2599], ["O", 0.033, 0.9288, 0.6953], ["O", 0.8409, 0.5657, 0.3625], ["Nb", 0.5611, 0.9665, 0.6235], ["O", 0.8367, 0.3266, 0.3322], ["Nb", 0.7027, 0.502, 0.7825], ["O", 0.2727, 0.738, 0.8173], ["O", 0.9606, 0.4912, 0.5448], ["O", 0.0015, 0.1528, 0.3093], ["O", 0.6062, 0.1394, 0.6795], ["O", 0.4808, 0.4966, 0.5317], ["O", 0.6981, 0.5061, 0.4685], ["O", 0.1717, 0.3044, 0.4254], ["O", 0.592, 0.2363, 0.41], ["Nb", 0.0584, 0.2997, 0.7528], ["O", 0.1963, 0.2602, 0.5124], ["Nb", 0.1177, 0.1109, 0.4521], ["Nb", 0.7264, 0.4347, 0.4116], ["O", 0.8051, 0.5036, 0.6742], ["Nb", 0.355, 0.3148, 0.8148], ["O", 0.139, 0.4929, 0.7865], ["Nb", 0.1769, 0.0033, 0.7396], ["O", 0.2539, 0.2081, 0.8667], ["O", 0.3827, 0.5652, 0.6327], ["O", 0.8356, 0.9601, 0.8568], ["O", 0.5624, 0.036, 0.7856], ["O", 0.8716, 0.3252, 0.6299], ["O", 0.175, 0.4229, 0.688], ["Nb", 0.3996, 0.3968, 0.388], ["O", 0.6696, 0.1195, 0.5832], ["Nb", 0.2863, 0.3333, 0.6687], ["O", 0.3348, 0.6032, 0.5301], ["O", 0.8891, 0.5308, 0.7897], ["O", 0.3601, 0.9647, 0.3721], ["O", 0.6683, 0.9971, 0.3417], ["O", 0.3911, 0.5445, 0.4237], ["Nb", 0.7299, 0.8291, 0.81], ["Nb", 0.043, 0.0863, 0.8594], ["O", 0.3859, 0.7978, 0.306], ["O", 0.6378, 0.5575, 0.731], ["Nb", 0.9801, 0.5488, 0.3253], ["O", 0.04, 0.9376, 0.8991], ["Nb", 0.1557, 0.1375, 0.3337], ["O", 0.9793, 0.0227, 0.4977], ["O", 0.7647, 0.6809, 0.8187], ["O", 0.2003, 0.0269, 0.2977], ["O", 0.6502, 0.3201, 0.7462], ["O", 0.3603, 0.4858, 0.836], ["O", 0.2591, 0.3308, 0.7561], ["O", 0.1616, 0.019, 0.5637], ["O", 0.967, 0.5456, 0.2612], ["O", 0.5785, 0.4549, 0.3713], ["Nb", 0.5901, 0.3792, 0.5276], ["O", 0.2303, 0.0324, 0.4662], ["Nb", 0.3161, 0.4447, 0.4849], ["O", 0.1814, 0.6196, 0.6082], ["O", 0.9007, 0.3247, 0.7331], ["O", 0.5415, 0.7636, 0.8217], ["O", 0.8629, 0.9595, 0.2262], ["O", 0.9326, 0.0139, 0.6129], ["O", 0.1909, 0.7837, 0.523], ["O", 0.4167, 0.3455, 0.4575], ["O", 0.4844, 0.4157, 0.6599], ["Nb", 0.2618, 0.636, 0.6734], ["O", 0.4506, 0.0226, 0.2621], ["H", 0.7631, 0.8905, 0.2214], ["H", 0.8187, 0.0841, 0.2395], ["H", 0.0962, 0.704, 0.2372], ["H", 0.9119, 0.9536, 0.1979], ["H", 0.0154, 0.2837, 0.8962], ["H", 0.1456, 0.7336, 0.88], ["H", 0.0263, 0.7628, 0.8699], ["H", 0.9647, 0.8848, 0.9221]]}, "structure_after_r2scan": {"lattice_angstrom": [[11.0, 0.0, 0.0], [-5.5, 9.526, 0.0], [0.0, 0.0, 27.109]], "sites_fractional": [["Mo", 0.1995, 0.6464, 0.0733], ["S", 0.866, 0.3127, 0.0157], ["S", 0.8657, 0.3135, 0.1309], ["Mo", 0.3662, 0.9796, 0.0735], ["S", 0.0331, 0.6462, 0.0155], ["S", 0.0322, 0.6458, 0.1306], ["Mo", 0.1993, 0.1462, 0.0736], ["S", 0.8668, 0.8136, 0.0155], ["S", 0.866, 0.8115, 0.13], ["Mo", 0.3658, 0.4797, 0.0732], ["S", 0.0327, 0.1457, 0.0164], ["S", 0.0323, 0.1463, 0.1313], ["Mo", 0.5328, 0.813, 0.0733], ["S", 0.1987, 0.4791, 0.0157], ["S", 0.1995, 0.48, 0.131], ["Mo", 0.5324, 0.3128, 0.0732], ["S", 0.2, 0.9802, 0.0157], ["S", 0.1994, 0.9795, 0.1311], ["Mo", 0.6985, 0.6454, 0.0727], ["S", 0.3653, 0.3125, 0.0157], ["S", 0.3662, 0.3135, 0.131], ["Mo", 0.8658, 0.9798, 0.0734], ["S", 0.532, 0.6463, 0.0154], ["S", 0.5328, 0.6461, 0.1307], ["Mo", 0.6993, 0.1464, 0.0732], ["S", 0.3663, 0.8132, 0.0158], ["S", 0.3664, 0.8129, 0.1312], ["Mo", 0.8656, 0.4796, 0.073], ["S", 0.5324, 0.1461, 0.0158], ["S", 0.5327, 0.1464, 0.131], ["Mo", 0.0336, 0.813, 0.073], ["S", 0.6986, 0.4788, 0.0153], ["S", 0.6991, 0.4797, 0.1307], ["Mo", 0.0324, 0.3128, 0.0735], ["S", 0.6996, 0.9799, 0.0156], ["S", 0.6989, 0.98, 0.1309], ["O", 0.6944, 0.9636, 0.6558], ["Nb", 0.0267, 0.3901, 0.4155], ["O", 0.7757, 0.7543, 0.671], ["O", 0.4243, 0.0124, 0.478], ["O", 0.5367, 0.8399, 0.5714], ["Nb", 0.0706, 0.6493, 0.7809], ["O", 0.3603, 0.1662, 0.7756], ["Nb", 0.6673, 0.5648, 0.6507], ["O", 0.9038, 0.2004, 0.3999], ["O", 0.1321, 0.4836, 0.476], ["Nb", 0.2678, 0.8896, 0.2942], ["O", 0.0973, 0.4897, 0.3584], ["O", 0.0844, 0.8187, 0.7709], ["Nb", 0.0521, 0.1217, 0.5618], ["O", 0.8851, 0.4322, 0.43], ["Nb", 0.3973, 0.0931, 0.4188], ["O", 0.1078, 0.7438, 0.3309], ["Nb", 0.857, 0.9548, 0.6785], ["O", 0.311, 0.9646, 0.7188], ["Nb", 0.8291, 0.1651, 0.3311], ["Nb", 0.8198, 0.2919, 0.5562], ["O", 0.0861, 0.042, 0.7959], ["Nb", 0.5528, 0.9368, 0.279], ["Nb", 0.3419, 0.6354, 0.7976], ["O", 0.3802, 0.975, 0.5896], ["Nb", 0.143, 0.6117, 0.5368], ["O", 0.7674, 0.9127, 0.7461], ["O", 0.303, 0.1898, 0.3839], ["O", 0.0199, 0.2015, 0.9065], ["O", 0.9789, 0.1472, 0.7052], ["O", 0.1767, 0.8025, 0.2353], ["Nb", 0.7676, 0.323, 0.6851], ["O", 0.9323, 0.2214, 0.541], ["O", 0.0277, 0.6795, 0.8628], ["O", 0.2534, 0.1652, 0.6861], ["O", 0.2804, 0.3434, 0.3247], ["O", 0.4263, 0.2119, 0.537], ["O", 0.5388, 0.4025, 0.8227], ["O", 0.654, 0.6683, 0.5939], ["Nb", 0.3083, 0.0048, 0.5338], ["O", 0.6966, 0.302, 0.5083], ["Nb", 0.484, 0.6493, 0.5761], ["O", 0.3738, 0.6446, 0.7318], ["O", 0.0357, 0.0356, 0.3865], ["O", 0.1828, 0.2726, 0.6063], ["O", 0.6614, 0.4479, 0.5834], ["Nb", 0.4888, 0.1107, 0.7422], ["O", 0.1202, 0.65, 0.7108], ["O", 0.3987, 0.8235, 0.662], ["O", 0.5748, 0.8312, 0.2364], ["O", 0.0138, 0.2208, 0.8093], ["O", 0.7582, 0.1123, 0.2596], ["O", 0.0219, 0.9334, 0.6944], ["O", 0.8299, 0.5695, 0.3573], ["Nb", 0.5492, 0.9704, 0.6207], ["O", 0.825, 0.3296, 0.3309], ["Nb", 0.6859, 0.5034, 0.7778], ["O", 0.253, 0.7356, 0.8172], ["O", 0.9521, 0.4953, 0.5435], ["O", 0.9934, 0.16, 0.3076], ["O", 0.5962, 0.1397, 0.6769], ["O", 0.4751, 0.504, 0.5288], ["O", 0.6913, 0.5109, 0.464], ["O", 0.1664, 0.3114, 0.4219], ["O", 0.5838, 0.2426, 0.4061], ["Nb", 0.0518, 0.3047, 0.7495], ["O", 0.187, 0.2654, 0.5096], ["Nb", 0.1063, 0.1163, 0.4484], ["Nb", 0.7203, 0.4405, 0.4067], ["O", 0.7932, 0.5053, 0.6717], ["Nb", 0.3396, 0.3141, 0.8116], ["O", 0.1261, 0.4957, 0.7822], ["Nb", 0.1681, 0.0057, 0.7381], ["O", 0.2444, 0.2134, 0.8648], ["O", 0.3821, 0.574, 0.6322], ["O", 0.825, 0.9663, 0.8529], ["O", 0.5517, 0.0366, 0.7829], ["O", 0.8579, 0.3278, 0.627], ["O", 0.1676, 0.4264, 0.6849], ["Nb", 0.3902, 0.4049, 0.3845], ["O", 0.6562, 0.126, 0.5806], ["Nb", 0.2787, 0.3337, 0.6662], ["O", 0.3209, 0.599, 0.5303], ["O", 0.8725, 0.5325, 0.7837], ["O", 0.3469, 0.9737, 0.3695], ["O", 0.6585, 0.0041, 0.3435], ["O", 0.3833, 0.5512, 0.4222], ["Nb", 0.7165, 0.8347, 0.8068], ["Nb", 0.0302, 0.0821, 0.8592], ["O", 0.375, 0.8014, 0.3084], ["O", 0.6164, 0.554, 0.7264], ["Nb", 0.9747, 0.5535, 0.3223], ["O", 0.0282, 0.9333, 0.8973], ["Nb", 0.1488, 0.1449, 0.3301], ["O", 0.9696, 0.029, 0.4948], ["O", 0.7506, 0.6855, 0.8124], ["O", 0.1939, 0.0336, 0.2948], ["O", 0.6359, 0.3202, 0.7427], ["O", 0.341, 0.4846, 0.8317], ["O", 0.2508, 0.3309, 0.7505], ["O", 0.1533, 0.0258, 0.5601], ["O", 0.9658, 0.5489, 0.2584], ["O", 0.5683, 0.4609, 0.3684], ["Nb", 0.5816, 0.3857, 0.5228], ["O", 0.2211, 0.0405, 0.4634], ["Nb", 0.309, 0.4491, 0.4827], ["O", 0.1747, 0.6223, 0.6058], ["O", 0.8892, 0.3248, 0.7306], ["O", 0.5288, 0.768, 0.821], ["O", 0.8552, 0.9439, 0.2347], ["O", 0.9262, 0.0153, 0.6106], ["O", 0.1841, 0.7882, 0.5205], ["O", 0.4095, 0.3508, 0.4547], ["O", 0.4753, 0.4128, 0.6542], ["Nb", 0.2534, 0.6397, 0.671], ["O", 0.4451, 0.0229, 0.2611], ["H", 0.7583, 0.8688, 0.2298], ["H", 0.8101, 0.0748, 0.2411], ["H", 0.0932, 0.7073, 0.235], ["H", 0.9113, 0.927, 0.2115], ["H", 0.0601, 0.302, 0.9056], ["H", 0.1216, 0.7266, 0.8763], ["H", 0.9967, 0.7474, 0.8676], ["H", 0.9992, 0.9128, 0.9315]]}, "definitions": "The barrier for holes is the channel's valence edge less the insulator's, and that for electrons is the insulator's conduction edge less the channel's. By our own rule, the glass's valence edge passes over one filled level for every 20 anions, which in oxides usually puts it 0.2 to 0.7 eV under the highest, and with nitrogen can put it further. Its conduction edge passes over up to as many empty levels that are spread over fewer than ten atoms.", "run_times": ["r²SCAN and HSE06 on the channel in our DFT code, 2 runs (3 to 12 atoms): 8 to 30 s each on 16 vCPUs (AMD EPYC, Intel Xeon).", "melt, quench and vibrations of the glass with PET-MAD, 6 runs (98 atoms): 1,696 to 1,790 s each on 4 vCPUs (Intel Xeon).", "r²SCAN relaxation of the glass in our DFT code, 6 runs (98 atoms): 217 to 749 s each on 16 vCPUs (AMD EPYC, Intel Xeon).", "levels of the glass in our DFT code, once with HSE06 and twice with dielectric-dependent PBE0, 6 runs (98 atoms): 242 to 459 s each on 16 vCPUs (AMD EPYC).", "melt and quench of the film with PET-MAD, 16 runs (124 atoms): 790 to 2,065 s each on 4 vCPUs (AMD EPYC, Intel Xeon).", "relaxation of the sheet on the film with PET-MAD and D3, 16 runs (160 atoms): 297 to 2,039 s each on 4 vCPUs (AMD EPYC, Intel Xeon).", "r²SCAN+rVV10 relaxation of the stack in our DFT code, 16 runs (160 atoms): 59 to 132 s each on 16 vCPUs (AMD EPYC, Intel Xeon)."]}